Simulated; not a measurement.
{"reaction": "SeH(OEt) → SeH2 + MeCHO", "what": "β-Hydride elimination from OEt in ethoxohydridoselenium, in the gas", "ligands": {"OEt": "ethoxo"}, "about": "Each species is calculated as one uncharged molecule in vacuum, in its lowest form found, whatever its form in a real solid, liquid or vapour. Molecules are chosen to fill series, and some have never been made.", "series": ["β-Hydride elimination from OEt in MH(OEt), in the gas", "β-Hydride elimination from X in SeHX, in the gas"], "method": {"program": "The DFT code, in Gaussian basis sets, with all electrons and scalar relativity (X2C).", "structures": "Shapes, conformers and spins were searched with the learned potential OrbMol-v2. The lowest few of each spin were then relaxed in PBE0-D3(BJ), which also gave the harmonic vibrations. That used x2c-TZVPPall on C and H, and the energies' basis on other atoms.", "energies": "Single points on those structures, each with a search for lower electronic states, in x2c-TZVPPall (quadruple zeta from K on) with added diffuse functions, and with no counterpoise correction. Open shells are unrestricted, and so is a singlet where that lowers it. Each species has the spin that is lowest in ωB97M-V, which is the main method. ωB97M(2) is a double hybrid.", "CCSD(T)": "On restricted Hartree–Fock orbitals, in x2c-TZVPPall, plus MP2's change on going to x2c-QZVPPall with added diffuse functions. Hf to Hg instead have cc-pwCVTZ-PP and cc-pwCVQZ-PP, with core potentials. The valence is correlated, with any shells just under it, and the rest is frozen. It isn't extrapolated to a complete basis.", "thermal_terms": "An ideal gas at 1 bar, of rigid rotors with PBE0-D3(BJ)'s unscaled harmonic vibrations. The entropy of modes under about 100 cm⁻¹ is damped by Grimme's formula. Only one conformer counts, so entropies and free energies of floppy molecules are rough. All the methods share these terms, and the spin–orbit shift.", "charges_and_bond_orders": "Intrinsic charges and spin populations come from the DFT code's own form of intrinsic atomic orbitals, and bond orders are Wiberg–Mayer indices in similar orbitals.", "spin_orbit_coupling": "Only degenerate radicals' first-order lowering is counted, from their PBE0 orbitals, or for a free atom from the DFT code's built-in PBE atom."}, "check_against_measurements": "This kind of step is unchecked, as the check had no such case. On 16 measured enthalpies of reductive elimination (of H2, CH4, SiH4 or a halogen, mostly from groups 13 and 14), ωB97M-V is off by a mean of 11 kJ/mol (3.7%), and passes the marks that were set beforehand.", "check_of_the_search": "Of 139 random reactions that were searched again, with 2.5 times the effort and other random starts, 0 of 263 species and 2 of 32 saddles came out over 4 kJ/mol lower. The largest fall in a barrier was 41 kJ/mol (13%). The reaction enthalpies moved by a mean of 0.1 kJ/mol (0.04%). That leaves out 1 whose repeat hadn't ended.", "products_less_reactants": {"enthalpy_at_298_K_kJ_per_mol": {"ωB97M-V": -41.4, "PBE0-D3(BJ)": -35.5, "r²SCAN-D4": -40.2, "ωB97M(2)": -39.9, "CCSD(T)": -44.1}, "agreement": "The 5 values agree on its sign. They span 9 kJ/mol, or 21% of ωB97M-V's.", "its_parts_kJ_per_mol": {"ωB97M-V electronic energy": -23.4, "spin–orbit shift": 0.0, "PBE0-D3(BJ) zero-point energy": -22.7, "heating to 298 K": 4.6}, "PBE0-D3(BJ)_entropy_at_298_K_J_per_mol_K": 152, "ωB97M-V_Gibbs_energy_at_1_bar_kJ_per_mol": {"298 K": -87, "500 K": -118, "700 K": -149}, "D3(BJ)_dispersion's_part_of_PBE0's_value_kJ_per_mol": 6.2}, "barrier": {"path": "One step, in the reactant's spin, in which a hydrogen moves from the ligand's β carbon to the centre, through a four-membered ring. No other mechanism was searched, and one may be faster.", "no_result": "The learned potential OrbMol-v2 found a saddle point, but neither PBE0-D3(BJ) nor ωB97M-V gave one from it that joins these reactants and products. That doesn't show that there is none."}, "species": [{"species": "SeH(OEt)", "name": "ethoxohydridoselenium", "formula": "C2H6OSe", "spin": "singlet", "starts_relaxed": {"by the learned potential": 32, "by DFT, until clearly higher": 3}, "in_PBE0-D3(BJ)": {"bonds_to_the_centre": [{"ligand": "H", "count": 1, "distances_Å": {"Se–H": 1.477}, "bond_order": 0.96, "relaxed_force_constant_N_per_m": 323, "ligand's_intrinsic_charge_e": 0.06}, {"ligand": "OEt", "count": 1, "distances_Å": {"Se–O": 1.791}, "bond_order": 0.89, "relaxed_force_constant_N_per_m": 351, "ligand's_intrinsic_charge_e": -0.32}], "angles_degrees": {"H–Se–O": [97]}, "centre's_charge_e": {"intrinsic": 0.27, "Bader": 0.58}, "dipole_moment_D": 1.42, "highest_filled_level_eV": -6.72, "orbital_gap_eV": 5.59, "zero_point_energy_kJ_per_mol": 204.1, "entropy_at_298_K_J_per_mol_K": 329, "strongest_harmonic_infrared_bands_[cm⁻¹,km/mol]": [[1081, 74], [1138, 53], [2354, 33], [3056, 39], [3139, 39]], "atoms_Å": "Se 0.000 0.000 0.000; H 0.885 0.235 -1.159; C -3.303 -0.711 -2.206; C -1.932 -0.981 -1.638; O -1.550 0.163 -0.884; H -3.632 -1.564 -2.803; H -3.290 0.172 -2.845; H -4.026 -0.549 -1.406; H -1.205 -1.153 -2.441; H -1.936 -1.869 -0.997"}}, {"species": "SeH2", "name": "selenium dihydride", "formula": "H2Se", "spin": "singlet", "starts_relaxed": {"by the learned potential": 8, "by DFT, until clearly higher": 3}, "in_PBE0-D3(BJ)": {"bonds_to_the_centre": [{"ligand": "H", "count": 2, "distances_Å": {"Se–H": 1.464}, "bond_order": 0.99, "relaxed_force_constant_N_per_m": 351, "ligand's_intrinsic_charge_e": 0.09}], "angles_degrees": {"H–Se–H": [91]}, "centre's_charge_e": {"intrinsic": -0.17, "Bader": 0.18}, "dipole_moment_D": 0.64, "highest_filled_level_eV": -7.11, "orbital_gap_eV": 6.62, "zero_point_energy_kJ_per_mol": 35.6, "entropy_at_298_K_J_per_mol_K": 219, "strongest_harmonic_infrared_bands_[cm⁻¹,km/mol]": [[1059, 2], [2441, 8], [2455, 7]], "atoms_Å": "Se 0.000 0.000 0.000; H -1.178 -0.353 -0.796; H -0.634 1.249 0.429"}}, {"species": "MeCHO", "name": "acetaldehyde", "formula": "C2H4O", "smiles": "CC=O", "spin": "singlet"}], "run_times": ["search over shapes, conformers and spins, with the learned potential OrbMol-v2, 3 runs (3 to 10 atoms): 10 to 65 s each on 4 vCPUs (AMD EPYC, Intel Xeon).", "PBE0-D3(BJ) relaxations and vibrations, in the DFT code, 3 runs (3 to 10 atoms): 16 to 155 s each on 4 vCPUs (AMD EPYC).", "single points in four functionals, with PBE0's charges and bond orders, in the DFT code, 3 runs (3 to 10 atoms): 9 to 77 s each on 4 vCPUs (AMD EPYC).", "CCSD(T) in a triple-zeta basis, and MP2 in a quadruple-zeta one, in the DFT code (10 atoms): 42 s on 8 vCPUs (AMD EPYC).", "CCSD(T) in a triple-zeta basis, and MP2 in a quadruple-zeta one, in the DFT code, 2 runs (3 to 7 atoms): 4 to 10 s each on 4 vCPUs (AMD EPYC).", "search for the saddle point, with the learned potential OrbMol-v2 (10 atoms): 97 s on 4 vCPUs (AMD EPYC).", "PBE0-D3(BJ) saddle search and vibrations, in the DFT code (10 atoms): 371 s on 4 vCPUs (AMD EPYC).", "ωB97M-V saddle search, relaxations and vibrations, in the DFT code (10 atoms): 1,135 s on 8 vCPUs (AMD EPYC)."]}